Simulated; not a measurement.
{"formula": "AgMg2InSe4", "space_group": "Cm", "property": "lattice thermal conductivity", "of": {"temperature_K": 300}, "method": {"name": "the phonons' Boltzmann equation with three-phonon, four-phonon and isotope scattering, and wave-like tunnelling between branches, on forces from r²SCAN+rVV10", "program": "The DFT code, phono3py 4.13 and FourPhonon 1.3, with our own scripts for the force constants", "known_error": "In our test of r²SCAN near 300 K on 7 crystals with such strongly damped phonons, it was typically a factor of 1.4 from the measured value, and mostly too low."}, "notes": ["The crystal is taken as perfectly ordered, and any mixing of its elements on one kind of site, as in a solid solution, would usually lower the conductivity, and greatly if their masses differ widely.", "The conductivity is a mean over directions, for the perfect lattice as it is at 0 K, whether or not that survives to this temperature.", "The force constants were fitted to the forces in 178 randomly displaced supercells, with Born charges found by perturbation theory with r²SCAN.", "The strongest bonds set the cubic forces' share, which says little of a loosely held atom.", "The carriers' medians are weighted by the heat that each mode carries, and that of the free path needn't be the product of the other two. These medians follow whichever modes still carry the heat, so more scattering can raise them.", "Branches are counted from the lowest at each wavevector.", "The phonons' mesh has 1,350 wavevectors, and a listed mode's share of the heat is that of all its equivalent wavevectors together. The modes nearest Γ also stand for the longer waves that the mesh misses, so their shares, and those of the lowest frequencies, depend on the mesh. The four-phonon rates are sampled at random, so the lifetime and share of a mode that is scattered mostly that way can be far off.", "Tunnelling between branches is in the conductivity, and is left out of the shares of the heat and of the medians.", "The grains' walls are taken to scatter every phonon. The values by axis within one grain have the bulk crystal's tunnelling.", "An element's sites are numbered in the order in which the structure lists them.", "Wavevectors q are in the reciprocal axes of the conventional cell.", "The remaining notes are on the crystal's structure and ground state.", "r²SCAN+rVV10 puts Cu's and Ag's filled d levels too high, so such a compound's gap is typically 0.6 to 1.1 eV too narrow, and can close."], "caution": "Some of these results are doubtful; see the notes after them.", "values": {"conductivity_W_per_m_K": 1.1, "conductivity_by_axis_W_per_m_K": {"a": 0.78, "b": 1.5, "c": 0.96}, "isotopically_pure_conductivity_W_per_m_K": 1.1, "conductivity_in_100_nm_grains_W_per_m_K": 0.91, "conductivity_by_axis_within_one_100_nm_grain_W_per_m_K": {"a": 0.64, "b": 1.3, "c": 0.81}, "frequency_below_which_heat_is_carried_in_100_nm_grains_cm-1": {"50%": 59, "90%": 101}, "percent_of_heat_by_the_lowest_three_branches_in_100_nm_grains": 30, "lattice_thermal_diffusivity_mm2_per_s": 0.73, "isochoric_heat_capacity_MJ_per_m3_K": 1.46, "heat_carriers": {"median_free_path_nm": 6.2, "median_speed_km_per_s": 1.5, "median_lifetime_ps": 4.1, "percent_of_heat_capacity_that_carries_half_the_heat": 3.7}, "frequency_below_which_heat_is_carried_cm-1": {"50%": 52, "90%": 96}, "percent_of_heat_by_frequency_cm-1": {"0 to 20": 21, "20 to 40": 19, "40 to 60": 18, "60 to 80": 18, "80 to 100": 15, "100 to 120": 2, "120 to 140": 1, "140 to 160": 2, "over 160": 4}, "percent_of_heat_by_branch": {"1": 8, "2": 21, "3": 9, "4": 11, "5": 6, "6": 7, "7 to 24": 39}, "modes_that_carry_the_most_heat": [{"branch": 4, "at": "q = (1/5, 0, 0)", "equivalent_wavevectors": 2, "frequency_cm-1": 20, "speed_km_per_s": 4.1, "lifetime_ps": 36, "percent_of_heat": 3.0}, {"branch": 2, "at": "q = (0, 1/15, 0)", "equivalent_wavevectors": 2, "frequency_cm-1": 9, "speed_km_per_s": 1.8, "lifetime_ps": 120, "percent_of_heat": 2.3}, {"branch": 2, "at": "q = (1/5, 0, −1/9)", "equivalent_wavevectors": 2, "frequency_cm-1": 9, "speed_km_per_s": 1.7, "lifetime_ps": 110, "percent_of_heat": 1.7}, {"branch": 2, "at": "q = (0, 0, 1/9)", "equivalent_wavevectors": 2, "frequency_cm-1": 10, "speed_km_per_s": 1.8, "lifetime_ps": 91, "percent_of_heat": 1.6}, {"branch": 2, "at": "q = (1/5, 0, 0)", "equivalent_wavevectors": 2, "frequency_cm-1": 8, "speed_km_per_s": 1.6, "lifetime_ps": 120, "percent_of_heat": 1.5}, {"branch": 1, "at": "q = (0, 1/15, 0)", "equivalent_wavevectors": 2, "frequency_cm-1": 8, "speed_km_per_s": 1.7, "lifetime_ps": 76, "percent_of_heat": 1.3}, {"branch": 4, "at": "q = (0, 0, 1/9)", "equivalent_wavevectors": 2, "frequency_cm-1": 21, "speed_km_per_s": 3.4, "lifetime_ps": 19, "percent_of_heat": 1.2}, {"branch": 2, "at": "q = (0, 1/15, 1/9)", "equivalent_wavevectors": 4, "frequency_cm-1": 13, "speed_km_per_s": 1.6, "lifetime_ps": 48, "percent_of_heat": 1.1}], "heat_capacity_weighted_anharmonic_linewidth_percent_of_frequency": 4.9, "that_linewidth_without_four_phonon_scattering_percent": 3.2, "cubic_forces_at_classical_thermal_displacements_percent_of_harmonic": 24, "four_phonon_percent_of_heat_carrying_phonons_scattering": 31, "tunnelling_percent_of_conductivity": 11}, "structure": {"cell": {"a": 15.444, "b": 4.238, "c": 7.34, "beta": 117.11}, "sites": [["Ag", "2a", 0, 0, 0], ["Mg", "2a", 0.2277, 0, 0.5757], ["Mg", "2a", 0.7388, 0, 0.0929], ["In", "2a", 0.4761, 0, 0.52], ["Se", "2a", 0.1876, 0, 0.2022], ["Se", "2a", 0.413, 0, 0.7843], ["Se", "2a", 0.6687, 0, 0.6945], ["Se", "2a", 0.9296, 0, 0.2799]], "relaxed_in": "r²SCAN+rVV10", "starting_structure": "a calculated one, made by putting other elements into a structure from the Materials Project or the Crystallography Open Database and relaxing it with the learned potential PET-OMat"}, "ground_state": {"method": "r²SCAN+rVV10", "program": "dft", "energy_above_hull_meV_per_atom": 36, "magnetic_order": "none"}, "notes_on_the_results": {"notes": ["The conductivity would be 56% higher without four-phonon scattering, and 1% lower in the relaxation-time approximation.", "Our own correction for the longest sound waves, which phono3py's mesh samples poorly, gives 7% of the conductivity.", "Tunnelling isn't calculated again for the mean values without four-phonon scattering, with one isotope of each element and in grains, but is held at 0.12 W/(m K).", "By the fitted force constants, the lowest optical mode at Γ is 19 cm⁻¹, moving the atoms mostly along b, with 48% of its kinetic energy on Ag and 40% on Se (19% on Se2 and 11% on Se1); and the lowest mode of the waves that double the cell, at the zone-boundary point q = (1, 0, 0), is 14 cm⁻¹, moving the atoms mostly along b, with 66% of its kinetic energy on Ag and 34% on Se (32% on Se2). Under 40 cm⁻¹ the fit can be off by tens of cm⁻¹, and can hide a weak instability.", "At 300 K its phonons are strongly damped. Heat then also shifts their frequencies, which is left out, and can change the value by a third or more.", "A separate calculation of its harmonic spectrum, by frozen waves, found no imaginary mode at its own wavevectors."]}, "run_times": {"this_property": ["Drawing of randomly displaced supercells: 2 s on 4 vCPUs (Intel Xeon).", "r²SCAN+rVV10 single point, 85 runs: from 10 s (24 atoms, 2×2×2 k-mesh) to 92 s (40 atoms, 2×2×2 k-mesh) on 4 vCPUs, summing to 39 min.", "r²SCAN+rVV10 single point, 96 runs: from 7 s (32 atoms, 2×2×2 k-mesh) to 29 s (40 atoms, 12 k-points) on 16 vCPUs, summing to 22 min.", "r²SCAN+rVV10 single point (32 atoms, 16 k-points): 3 s on one H100 GPU.", "r²SCAN DFPT permittivity and Born charges with their ground state (8 atoms, 200 k-points, further k-points of its own for the field's response): 84 s on 16 vCPUs (AMD EPYC).", "phono3py and FourPhonon, phonon Boltzmann transport with three-phonon scattering and randomly sampled four-phonon processes, after a fit of force constants to given forces (8 atoms, 1,350 three-phonon q-points): 4.8 min on 16 vCPUs (AMD EPYC).", "Together these used 10 vCPU-hours and 3 s of an H100."]}}